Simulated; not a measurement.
{"formula": "HfZn2", "space_group": "Fd-3m", "property": "shifts of the vibrations at Γ with pressure", "method": {"name": "harmonic modes at Γ, from force constants by displacements in r²SCAN, in cells with 2% less and more volume, with the shape and atoms relaxed, in the same magnetic order", "program": "The DFT code, with our own scripts for the modes and their slopes", "known_error": "In our only test on a metal, Sb, the slope was nearly twice the measured one, while in 14 insulators without moments, half of 62 measured slopes, all under 10 cm⁻¹ per GPa, were met within 0.4."}, "notes": ["A Grüneisen parameter is −d ln ν/d ln V, and a slope is that times the frequency over the bulk modulus, both at zero pressure and 0 K.", "In our tests, two codes' Grüneisen parameters differed by up to 0.15 for lines above 170 cm⁻¹, and mostly by up to 0.4 for those from 90 to 150, and none under 90 was compared. For a line near 90 cm⁻¹ that pressure softens fast, they were −5.9 and −4.4.", "In our tests on 20 non-magnetic metals in r²SCAN, 1.5 times the k-points along each axis changed the highest line's Grüneisen parameter by 3% or less in 18, and by 10 and 14% in the other two.", "The k-points can move a metal's low modes far: in our tests a denser mesh raised one by half in one metal, and made a large imaginary one real in another.", "The values leave out spin–orbit coupling.", "The remaining notes are on the crystal's structure and ground state.", "r²SCAN can give a metal moments that are too large, or that the real one lacks, and can choose the wrong order."], "caution": "Some of these results are doubtful; see the notes after them.", "values": {"highest_mode_slope_cm-1_per_GPa": 4.1, "highest_mode_gruneisen_parameter": 1.79, "least_gruneisen_parameter_of_modes_from_50_cm-1": 1.7, "modes": [{"frequency_cm-1": 111, "symmetry": "T2u", "allowed_in": "neither Raman nor infrared", "gruneisen_parameter": 1.8, "slope_cm-1_per_GPa": 1.6, "kinetic_energy_and_motion": "Zn 100%"}, {"frequency_cm-1": 116, "symmetry": "T2g", "allowed_in": "Raman", "gruneisen_parameter": 1.7, "slope_cm-1_per_GPa": 1.6, "kinetic_energy_and_motion": "Hf 100%"}, {"frequency_cm-1": 136, "symmetry": "T1u", "allowed_in": "infrared", "gruneisen_parameter": 1.7, "slope_cm-1_per_GPa": 1.9, "kinetic_energy_and_motion": "Zn 60%, Hf 40%"}, {"frequency_cm-1": 170, "symmetry": "Eu", "allowed_in": "neither Raman nor infrared", "gruneisen_parameter": 2.02, "slope_cm-1_per_GPa": 2.8, "kinetic_energy_and_motion": "Zn 100%"}, {"frequency_cm-1": 208, "symmetry": "T1u", "allowed_in": "infrared", "gruneisen_parameter": 1.88, "slope_cm-1_per_GPa": 3.2, "kinetic_energy_and_motion": "Zn 98%"}, {"frequency_cm-1": 279, "symmetry": "A2u", "allowed_in": "neither Raman nor infrared", "gruneisen_parameter": 1.79, "slope_cm-1_per_GPa": 4.1, "kinetic_energy_and_motion": "Zn 100%"}], "bulk_modulus_GPa": 122}, "structure": {"origin_choice": 2, "cell": {"a": 7.287}, "sites": [["Hf", "8a", 0.125, 0.125, 0.125], ["Zn", "16d", 0.5, 0.5, 0.5]], "relaxed_in": "r²SCAN", "starting_structure": "a measured one from the Crystallography Open Database"}, "ground_state": {"method": "r²SCAN", "program": "dft", "energy_above_hull_meV_per_atom": 0, "magnetic_order": "ferromagnetic"}, "notes_on_the_results": {"notes": ["If it's really a metal, free electrons largely hide the infrared lines.", "A separate calculation of its harmonic spectrum, by frozen waves, found no imaginary mode at its own wavevectors."]}, "run_times": {"this_property": ["r²SCAN relaxation in a fixed cell, 3 runs (6 atoms, 1,024 k-points, spin-polarised, 1 step): 7 to 8 s each on 16 vCPUs (AMD EPYC), summing to 22 s.", "r²SCAN finite-difference Γ-point phonons with their ground state, 3 runs (6 atoms, 1,024 k-points, spin-polarised): 64 to 89 s each on 16 vCPUs, summing to 3.7 min.", "Together these used 65 vCPU-minutes."]}}